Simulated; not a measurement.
{"formula": "Zn2GeSiN4", "space_group": "I-4", "property": "point defect", "of": {"defect": "C on N's site"}, "method": {"name": "r²SCAN supercell at one k-point, searched from several starting structures in PBEsol, relaxed in VASP, given its energies by single points in our DFT code, corrected for its size, and set against HSE06's band edges", "program": "VASP 6.6.1 for the supercells' structures, with our DFT code for their energies, our DFT code for the band edges and the permittivity, our DFT code for the search for higher spins, and pydefect 0.10.1 for the correction", "known_error": "Twenty-four acceptors' levels were 0.26 eV from measured ones on average, and mostly too deep; formation energies were 0.5 eV off for Schottky and Frenkel pairs, nearly all in halides, and a like calculation of neutral oxygen vacancies was 0.8 eV off. All those tests but the oxygen vacancies' had VASP's energies for the supercells, and not our DFT code's. For those energies the cells weren't relaxed again in our DFT code, which would usually change the energies only slightly. A capture's relaxation and emission peak are more sensitive to that."}, "notes": ["Charges from +3 to −1 were calculated, in a supercell of 80 atoms whose images lie 9.6 Å apart. There, at one mean-value k-point, away from Γ, VASP relaxed 15 defect structures with PBEsol, and then, with r²SCAN, the best at each charge that the defect held. A relaxation stops, often at its first step in the second functional, once it is predicted to gain under 4 meV more in the first or 8 meV in the second, and that gain is counted. One that runs out of steps may have up to 50 meV left. The size correction (after Kumagai and Oba) uses a static permittivity of 9.5 to 9.8 by axis.", "The remaining notes are on the crystal's structure and ground state.", "The gap in r²SCAN is typically 20 to 30% too narrow, by our tests."], "caution": "Some of these results are doubtful; see the notes after them.", "values": {"host_band_gap_eV": 4.0, "stable_charges": null, "transition_levels": [{"charges": "+3/+2", "above_valence_band_eV": null, "below_conduction_band_eV": null}, {"charges": "+2/+1", "above_valence_band_eV": null, "below_conduction_band_eV": null}, {"charges": "+1/0", "above_valence_band_eV": null, "below_conduction_band_eV": null}, {"charges": "0/-1", "above_valence_band_eV": 1.82, "below_conduction_band_eV": 2.18}], "formation_energy_with_fermi_level_at_valence_band_top_eV": {"+3": null, "+2": null, "+1": null, "0": 2.85, "-1": 4.67}, "formation_energy_with_fermi_level_in_mid_gap_eV": 2.67, "growth_for_these_energies": {"chemical_potentials_from_elements_at_0_K_eV": {"C": 0.0, "N": -0.67}, "in_equilibrium_with": ["the phases into which the crystal would decompose, in its place", "elemental C", "elemental Ge", "elemental Zn", "solid ZnGeN₂ from the Materials Project"]}, "unpaired_electrons": {"+3": null, "+2": null, "+1": null, "0": 1, "-1": 0}, "capture_of_a_carrier": {"charge_before": 0, "captures": "electron", "zero_phonon_line_eV": 2.18, "relaxation_energy_eV": 0.54, "mean_phonon_energy_meV": 71, "huang_rhys_factor": null, "classical_barrier_to_nonradiative_capture_eV": null, "emission_peak_if_radiative_eV": 1.64, "emission_width_at_300_K_eV": 0.49}}, "structure": {"cell": {"a": 4.496, "c": 8.515}, "sites": [["Zn", "2a", 0, 0, 0], ["Zn", "2c", 0, 0.5, 0.25], ["Ge", "2b", 0, 0, 0.5], ["Si", "2d", 0, 0.5, 0.75], ["N", "8g", 0.2059, 0.2607, 0.6299]], "relaxed_in": "r²SCAN", "starting_structure": "a calculated one from the Open Quantum Materials Database"}, "ground_state": {"method": "r²SCAN", "program": "our DFT code", "energy_above_hull_meV_per_atom": 9, "magnetic_order": "none"}, "notes_on_the_results": {"notes": ["Aligned by the mean electrostatic potential, HSE06's valence-band top lies 0.70 eV below r²SCAN's, and its conduction-band bottom 0.25 eV above r²SCAN's, whose gap is 3.05 eV with the supercell's settings. Unless it is said below, a deep level stays put while those edges move, so its depth changes by that edge's shift.", "The formation energies and levels are from single points in our DFT code with r²SCAN, at the same k-point, on the structures that VASP relaxed: the perfect cell's and the defect's at charges of +3, +2, +1, 0 and −1, and also as the trapped hole distorts it. The elements' energies are our DFT code's too, as the chemical potentials are. The structures, the spins, the orbitals that decide which states count and the relaxation that follows a capture are VASP's. So are r²SCAN's own gap and band edges above.", "At a charge of −1, it has 1 Si at 1.78 Å, 1 Ge at 1.86 Å and 2 Zn at 1.97 Å, where N had 1 Si at 1.75 Å, 1 Ge at 1.86 Å and 2 Zn at 2.04 Å. At a charge of 0, with one unpaired electron and 45% of the atoms' spin on one C, it has 1 Si at 1.82 Å, 1 Ge at 1.91 Å and 2 Zn at 2.05 Å, where N had 1 Si at 1.75 Å, 1 Ge at 1.86 Å and 2 Zn at 2.04 Å. At a charge of +1, with two unpaired electrons and 38% of the atoms' spin on one C, it has 1 Si at 1.85 Å, 1 Ge at 1.95 Å and 2 Zn at 2.10 Å, where N had 1 Si at 1.75 Å, 1 Ge at 1.86 Å and 2 Zn at 2.04 Å. At a charge of +2, with one unpaired electron and 36% of the atoms' spin on one C, it has 1 N at 1.51 Å, 1 Si at 1.79 Å, 1 Ge at 1.98 Å and 1 Zn at 2.11 Å, where N had 1 Si at 1.75 Å, 1 Ge at 1.86 Å and 2 Zn at 2.04 Å (of which 1 Zn is now 2.97 Å away), and lies 0.7 Å off the site, and one N atom has moved 0.7 Å towards the defect's site. At a charge of +3, it has 1 N at 1.38 Å, 1 Si at 1.80 Å and 1 Ge at 2.04 Å, where N had 1 Si at 1.75 Å, 1 Ge at 1.86 Å and 2 Zn at 2.04 Å (of which 2 Zn are now 2.24 to 3.05 Å away), and lies 0.8 Å off the site, and one N atom has moved 0.8 Å towards the defect's site.", "By these energies the crystal can't form from N₂ at 1000 K and 1 bar (−1.03 eV for N), so, of the growths that its competing phases allow, the one that needs the least of that gas is taken, whether or not it is the best. These energies put the crystal 9 meV per atom above its competing phases of other formulas, which is within the functional's error, so it is taken as level with them, which narrows the chemical potentials' range or fixes them.", "Where a closed shell's last filled and first empty orbitals lay close in energy and were at least partly localised, our DFT code relaxed it in r²SCAN both without spin and as a triplet. For the charge of +1, where they lay 0.19 eV apart, the triplet was then relaxed in VASP too, and there it lies 0.25 eV lower than the closed shell, and so takes its place. No state with opposed spins and no net moment was sought.", "At a charge of 0 the defect can capture an electron from the conduction-band bottom, which frees 2.18 eV. The atoms then move, by 1.3 amu^½ Å in mass-weighted distance, and give 0.54 eV to phonons, so the emission peaks at 1.64 eV. Of that relaxation, 0.19 eV is the correction for the cell's size, mostly for the ions' polarisation beyond it. The motion and its forces are only those within the cell. By the forces that set off that motion, the phonons' mean energy is 71 meV. That makes the band 0.46 eV wide at half its height in the cold, and 0.49 eV at 300 K. The classical barrier to capture and the Huang–Rhys factor are too sensitive to the small forces that were left on the initial structure to be given. Any error in HSE06's gap passes into these energies. Stiff modes rule the phonons' mean energy, so a Huang–Rhys factor made from it would be a lower bound. In our tests in GaN, this method's emission peaks were 0.15 to 0.9 eV too low.", "This method gives each carrier all of its band edge's move from r²SCAN to HSE06, or none of it, though a carrier may really take a part. Carriers that several atoms near the defect share are given none, which may leave the calculated state too low at a charge of +3, +2, +1 and 0. So the energy at a charge of +3 or +1 turns on that, and isn't settled. That leaves the list of stable charges and the levels (+3/+2), (+2/+1) and (+1/0) unsettled.", "The size correction reaches 1.6 eV, so the energy at a charge of +3 is less sure. Each charge's spin was chosen at a k-point that splits degenerate levels, and in PBEsol unless another came close there or a triplet was run as above, so a higher one may be the true one. Only the nearest neighbours are listed, so longer bonds may be left out. HSE06 often makes so wide a gap too narrow, by a few tenths of an eV or, in the widest, by over 2 eV, so levels may lie further from one edge or both than is given, and one just inside the true gap may be missed. The edges' error also passes into the formation energies of charged states, and of those with a shallow or localised carrier.", "Another form of this crystal is 4 meV per atom lower, so this one may be unstable to a distortion that this supercell can't hold.", "With two or more holes, this defect may have a lower structure than the search found, since the atoms around it can then bond or move in more ways than were tried. So the values that this is likeliest to change aren't given, and the others are for the structures that were found."]}, "run_times": {"this_property": ["Our DFT code, r²SCAN single point, 8 runs: from 5 s (8 atoms, 5×5×5 k-mesh) to 38 s (80 atoms, 1 k-point, spin-polarised, charged cell) on 4 vCPUs, summing to 2.9 min.", "Our DFT code, HSE06 single point with band energies (8 atoms, 75 k-points, bands at 3 k-points): 25 s on 16 vCPUs (AMD EPYC).", "Our DFT code, r²SCAN single point with band energies, 2 runs (8 atoms, 245 k-points): 7 s (bands at 4 k-points) and 11 s (bands at 20 k-points) on 4 vCPUs.", "Our DFT code, r²SCAN DFPT Γ-point phonons, permittivity and Born charges with their ground state (8 atoms, 5×5×5 k-mesh, further k-points of its own for the field's response): 21 s on 16 vCPUs (Intel Xeon).", "pydefect, finite-size charge corrections, 27 runs: 2 to 5 s each on 4 vCPUs, summing to 79 s.", "Our DFT code, r²SCAN relaxation of a supercell's atoms, to compare its spins, 2 runs (80 atoms, 1 k-point): 55 s (2 steps) and 3.1 min (spin-polarised, 4 steps) on 4 vCPUs (Intel Xeon).", "Its runs, timed or not, include those on the perfect crystal, and any on an element, but not those behind its hull of competing phases."]}}